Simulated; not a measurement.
{"fragment": "Ni", "formula": "Ni", "face": "NiSi₂(111)", "about": "Part of a network of reactions for the thermal atomic layer deposition of NiSi2 on itself. The slab was cut from the crystal at rev-vdW-DF2's lattice (a = 5.437 Å), and is 10.9 Å thick, with its lowest 50% of atoms held and Si outermost. In rev-vdW-DF2 it had the lowest surface energy of 18 endings of 9 low-index faces that aren't polar, each in its smallest cell, at chemical potentials midway between those of the film's equilibria with its two neighbouring solids. In rev-vdW-DF2's tests of this slab with Cl, CO and an adatom, a finer k-mesh than the energies' moved an energy of adsorption by up to 0.02 eV (2.5%), a wider cell (where the site was the same) by 0.009 eV (1.1%), and more held layers by 0.01 eV (1.2%), where the percentages are of those energies' mean size.", "method": "Plane-wave PAW DFT. rev-vdW-DF2 made the structures and vibrations, from starts that learned potentials proposed, and r²SCAN+rVV10, optB88-vdW and RPBE are single points on those structures. optB88-vdW is close kin to rev-vdW-DF2, so their agreement shows little, and RPBE has no dispersion, so it binds large fragments too weakly. A star marks what is adsorbed. Each fragment is alone in its cell on a clean face, where a film that grows is crowded and rough. Energies are electronic, with no zero-point energy unless they say so. The slab is Ni36Si72, with its lowest 54 atoms held, in a cell of 1.15 nm² by 25 Å, with a dipole correction. Its k-mesh is 2×2 shifted for structures and 3×3 shifted for energies, which are extrapolated from a Gaussian smearing of 0.2 eV. Each energy had a search for lower electronic states. rev-vdW-DF2's also tested for a magnet, and the other methods have spin only where it found one. Free molecules and solids were relaxed in rev-vdW-DF2 too, in cells and meshes of their own, and each method has one cutoff for them and the slab. Atoms count as bonded within 1.22 times the sum of their covalent radii plus 0.1 Å, and hollows of different stacking aren't told apart. Wavenumbers are with the slab held still, so by the reduced mass the stretch of a bond to one of its atoms is too low, by up to about half where that atom is much the lighter.", "search": "The learned potential PET-MAD relaxed 32 starts, which were made by docking it at random sites. Another learned potential relaxed 48 more starts. DFT relaxed 2 of the proposed structures.", "known_errors": ["Against 9 binding energies of H, O and small molecules on Ru, Rh and Ir, derived from measurements, the mean absolute error was 0.33 eV (29% of the mean size) in rev-vdW-DF2, 0.49 (43%) in r²SCAN+rVV10, 0.33 (29%) in optB88-vdW and 0.29 (25%) in RPBE. In rev-vdW-DF2, all of them were too strong. RPBE's error is mostly that of NH₃ and two alkanes, which it binds too weakly or not at all. In rev-vdW-DF2, 7 differences between them of over 0.2 eV (0.61 on average) were 25% off, and 100% had the right sign. So rev-vdW-DF2 missed our pass mark (0.2 eV and 25%, with differences under 50% off and 85% right in sign). Trends between faces are barely tested. No measured case had a halogen, a precursor or a large ligand, or was on Mo or a compound.", "A random 75 early fragments were searched again, about three times as hard and from another seed. In rev-vdW-DF2 that found a state over 0.1 eV lower (3% of a mean formation energy) in 6 of them, by at most 0.8 eV. The larger ones among them had had about 50 to 65 starts on PET-MAD, where later ones have 112."], "formation_energy_eV": {"reaction": "Ni(solid) → Ni*", "rev-vdW-DF2": -0.28, "r²SCAN+rVV10": -0.28, "optB88-vdW": -0.23, "RPBE": -0.4, "range": "0.17 eV, 57% of their mean size (0.05 eV without RPBE)", "signs": "agree"}, "in_rev-vdW-DF2": {"bonded": "Ni to 3 Ni and 4 Si", "bonds_to_the_slab_Å": {"Ni1–Si(s)": [2.2, 2.3, 2.3, 2.3], "Ni1–Ni(s)": [2.57, 2.57, 2.57]}, "bader_charge_e": -0.28, "work_function_eV": {"clean": 4.74, "with_it": 4.71}, "d_band_centre_of_the_bonded_atoms_when_clean_eV": -2.67, "largest_move_of_a_slab_atom_Å": 0.2, "wavenumbers_cm-1": "198 198 217", "poses_and_their_eV_above_it_on_the_structures_mesh": [["Ni to 3 Ni and 4 Si", 0.0], ["Ni to 1 Ni and 3 Si", 1.23]], "structure_Å": "Ni1 0.00 0.00 0.56; Si(s) 0.00 0.00 -1.64; Ni(s) -1.92 -1.11 -0.74; Ni(s) 0.00 2.22 -0.74; Ni(s) 1.92 -1.11 -0.74; Si(s) 1.94 1.12 0.07; Si(s) -1.94 1.12 0.07; Si(s) 0.00 -2.24 0.07"}, "run_times": ["a search for a fragment's poses with the learned potential PET-MAD (109 atoms): 144 s on 16 vCPUs (AMD EPYC).", "relaxations with a learned potential, and not DFT (109 atoms): 4 s on one shared H100.", "rev-vdW-DF2 relaxation of a slab, 3 runs (108 to 109 atoms): 33 to 138 s each on 16 vCPUs (AMD EPYC).", "rev-vdW-DF2 single point on a slab, with a search for lower electronic states, 3 runs (108 to 109 atoms): 17 to 292 s each on 16 vCPUs (AMD EPYC).", "r²SCAN+rVV10 single point on a slab, with a search for lower electronic states, 2 runs (108 to 109 atoms): 141 to 205 s each on 16 vCPUs (AMD EPYC).", "optB88-vdW single point on a slab, with a search for lower electronic states, 2 runs (108 to 109 atoms): 29 to 63 s each on 16 vCPUs (AMD EPYC).", "RPBE single point on a slab, with a search for lower electronic states, 2 runs (108 to 109 atoms): 36 to 65 s each on 16 vCPUs (AMD EPYC).", "rev-vdW-DF2 force constants of an adsorbate by finite differences in the DFT code (109 atoms): 140 s on 16 vCPUs (AMD EPYC)."]}